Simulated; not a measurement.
{"formula": "BaGdCuFeO5", "space_group": "P4mm", "property": "refractive index and optical absorption", "method": {"name": "r²SCAN+U by independent particles, moved to HSE06's gap, without excitons, local fields, phonons or spin–orbit coupling", "program": "dft", "known_error": "We have no test on magnets, and in our tests on 54 other crystals with direct gaps over 1.2 eV, it missed the refractive index measured below the gap by 3% on average."}, "notes": ["HSE06 can hold up moments and open a false gap in a compound that is really a metal, as many with one d electron or a mixed valence are.", "The onsets share the error of HSE06's gap. In our tests on 44 magnetic insulators of 3d metals, HSE06 missed the measured gap, mostly an edge of absorption, by 0.7 eV on average, and was usually too wide.", "The remaining notes are on the crystal's structure and ground state.", "r²SCAN+U can choose the wrong magnetic order, or give one to a crystal that really has none."], "caution": "Some of these results are doubtful; see the notes after them.", "values": {"refractive_index_at_long_wavelengths": 2.21, "electronic_permittivity": 4.89, "refractive_index_at_589_nm": 2.34, "refractive_index_at_589_nm_by_polarisation": {"across c": 2.45, "along c": 2.11}, "birefringence_at_long_wavelengths": 0.235, "birefringence_at_589_nm": 0.35, "abbe_number": 9.8, "onset_of_direct_absorption_at_1_per_μm_eV": 3.23, "onset_above_band_gap_eV": 0.54, "onset_of_direct_absorption_at_10_per_μm_eV": 3.32, "direct_absorption_at_589_nm_per_μm": 0, "efficiency_of_an_ideal_solar_cell_0.5_μm_thick_by_direct_absorption_percent": 2.1}, "structure": {"cell": {"a": 3.88, "c": 7.786}, "sites": [["Ba", "1a", 0, 0, 0], ["Gd", "1a", 0, 0, 0.4693], ["Cu", "1b", 0.5, 0.5, 0.2561], ["Fe", "1b", 0.5, 0.5, 0.7163], ["O", "1b", 0.5, 0.5, 0.9536], ["O", "2c", 0.5, 0, 0.2789], ["O", "2c", 0.5, 0, 0.6516]], "relaxed_in": "r²SCAN+U (U = 2.5 eV on Fe)", "starting_structure": "a calculated one from the Alexandria database"}, "ground_state": {"method": "r²SCAN+U", "program": "dft", "energy_above_hull_meV_per_atom": 0, "magnetic_order": "antiferromagnetic"}, "notes_on_the_results": {"notes": ["Every transition is moved up by 2.04 eV, which makes the least direct gap 3.22 eV, as in HSE06. The band gap in HSE06 is 2.69 eV, and without phonons nothing is absorbed between the two.", "The transition across r²SCAN+U's least direct gap is forbidden or nearly so: its Kane energy 2|p|²/m is under 0.01 eV. No transition at that point up to 3.0 eV higher has a mean Kane energy of 1 eV. But absorption is strong just above that gap, so the transition across the least direct gap doesn't describe the edge.", "The polarisations' onsets lie close together: their spread, from where one reaches 1 per μm to where all do, is 0.01 eV.", "Up to 10 eV, the mean ε₂, smoothed by 0.1 eV, has peaks of 8.3 at 3.4 eV, 3.6 at 5.3 eV and 3.5 at 6.5 eV.", "Sunlight (AM1.5G) offers 4.1 mA/cm² above the band gap of 2.69 eV, of which a film 500 nm thick on a mirror, with no reflection at its front, absorbs 1.0 by direct transitions. With only the radiative loss of a perfect absorber with that gap, a film's efficiency would be 2.1%. With so indirect a gap a real film also absorbs with a phonon's help, as silicon does, and could be far more efficient. That is as uncertain as the absorption near the edge.", "The shift exceeds the gap that it corrects, so the strength of the absorption near the edge is uncertain. Where that absorption is strong, the index is uncertain too, even at long wavelengths. In a magnet one shift for all transitions is crude, and those within an ion's own shell, which colour many such crystals, are missing. r²SCAN+U misplaces the f levels of Gd, so the transitions from or to them are unreliable.", "The order of its spins splits polarisations that the given structure makes alike, so the spread of the onsets is unsure, and the birefringence may owe something to that order.", "The remaining notes are on the crystal's structure and ground state.", "The crystal has moments on Cu, which has no U, and in our tests on such compounds the gap in r²SCAN+U was typically a third of HSE06's."]}, "run_times": {"this_property": ["HSE06 single point with band energies (18 atoms, 32 k-points, bands at 4 k-points, spin-polarised): 83 s on 16 vCPUs (Intel Xeon).", "r²SCAN+U single point with independent-particle optics (18 atoms, 200 k-points, 100-point k-mesh for the optics, 189 bands, k·p interpolation between the k-points, spin-polarised): 46 s on 16 vCPUs (AMD EPYC).", "r²SCAN+U single point with independent-particle optics (18 atoms, 200 k-points, 1 k-point for the optics, 68 empty bands, spin-polarised): 50 s on 16 vCPUs (AMD EPYC).", "Together these used 48 vCPU-minutes."]}}